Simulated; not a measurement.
{"formula": "Tb4OsBr4", "space_group": "C2/c", "property": "electric field gradients and quadrupole couplings", "method": {"name": "r²SCAN+rVV10", "program": "our DFT code", "known_error": "These runs use's own PAW data, which differ from the ground state's."}, "notes": ["The gradients are for atoms at rest. Vzz is the tensor's principal value of largest size. A coupling is the size of eQVzz/h, for the isotope's tabulated quadrupole moment Q (Stone, IAEA, INDC(NDS)-0833, 2021). A site's number counts its element's sites in the structure's order.", "Spin–orbit coupling is left out, which can move the gradients at and beside Os. In our tests it moved some heavy elements' by next to nothing, and Bi's in Bi₂Se₃ by over half.", "We haven't compared a gradient at Os with measurement, so the known error doesn't cover it.", "Any hyperfine field from the 4f moments of Tb is left out.", "The remaining notes are on the crystal's structure and ground state.", "Tb is calculated as trivalent, with its 4f electrons held in the core, so their moment and levels are left out. Its PAW file is pslibrary's, regenerated with an added f projector that was set by agreement with VASP.", "With spin–orbit coupling a gap in r²SCAN+rVV10 is usually too narrow, so it needn't be nearer the real one than the gap without.", "The ground state's values with spin–orbit coupling are our DFT code's without it, plus the changes that VASP finds in r²SCAN, since our DFT code can't add it with our PAW files that hold 4f electrons in the core."], "caution": "The crystal's structure or ground state is in some doubt; see the notes after the results.", "values": {"sites": {"Tb1": {"Vzz_1e21_V_per_m2": null}, "Tb2": {"Vzz_1e21_V_per_m2": null}, "Os": {"Vzz_1e21_V_per_m2": 18.6, "asymmetry": 0.02, "Vzz_axis": "along c", "isotope": "189Os", "quadrupole_coupling_size_MHz": 388, "highest_NQR_line_MHz": 194}, "Br1": {"Vzz_1e21_V_per_m2": 8.7, "asymmetry": 0.5, "isotope": "79Br", "quadrupole_coupling_size_MHz": 64.9, "highest_NQR_line_MHz": 33.8}, "Br2": {"Vzz_1e21_V_per_m2": 7.6, "asymmetry": 0.6, "isotope": "79Br", "quadrupole_coupling_size_MHz": 56.8, "highest_NQR_line_MHz": 30.0}}}, "structure": {"cell": {"a": 12.574, "b": 12.449, "c": 6.536, "beta": 90.89}, "sites": [["Tb", "8f", 0.0766, 0.1757, 0.4906], ["Tb", "8f", 0.1744, 0.0767, 0.009], ["Os", "4e", 0, 0.9952, 0.25], ["Br", "8f", 0.1168, 0.3038, 0.0867], ["Br", "8f", 0.1952, 0.3884, 0.5888]], "relaxed_in": "r²SCAN+rVV10", "starting_structure": "a guess, made by putting other elements into another crystal's structure, and relaxing or resizing it with learned potentials"}, "ground_state": {"method": "r²SCAN+rVV10", "program": "our DFT code", "energy_above_hull_meV_per_atom": 0, "magnetic_order_without_4f_moments": "none"}, "notes_on_the_results": {"notes": ["In 10²¹ V/m², Vzz comes out as +13.1 (asymmetry 0.66) at Tb1 and +11.6 (asymmetry 0.64) at Tb2. That isn't given as a value, since the 4f electrons are frozen as a round shell, which leaves out their own gradient.", "By Löwdin's projections in our DFT code, Os's d orbitals hold 6.94 electrons, and dxy + dx²−y² − (dxz + dyz)/2 − dz² is +0.02, with z along the axis of Vzz. These counts move charge from anions to cations, so they compare only between sites with like neighbours, and to about 0.03 electron. A positive imbalance makes Vzz more positive, but uneven p orbitals, which aren't counted, often outweigh it.", "The remaining notes are on the crystal's structure and ground state.", "The ground state's band edges weren't searched for again with spin–orbit coupling, so its gap with that may be too wide.", "At its size, the gap in r²SCAN+rVV10 is typically 20 to 40% too narrow, by our tests, and can be under half the real one."]}, "run_times": {"this_property": ["Our DFT code, r²SCAN+rVV10 single point with electric field gradients (18 atoms, 72 k-points): 81 s on 4 vCPUs (Intel Xeon).", "Our DFT code, r²SCAN+rVV10 single point (18 atoms, 72 k-points): 35 s on 16 vCPUs (Intel Xeon).", "Together these used 15 vCPU-minutes."]}}